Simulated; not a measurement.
{"formula": "Eu3Bi2S4F4", "space_group": "I4/mmm", "property": "Mössbauer parameters", "of": {"nucleus": "151Eu"}, "method": {"name": "r²SCAN+rVV10", "program": "dft", "known_error": "In our tests its isomer shifts missed 26 measured ones by 1.3 mm/s on average, of a range of 14."}, "notes": ["The parameters are for atoms at rest. Velocities are for the γ ray of 21.54 keV. The coupling is eQVzz, for the ground level's tabulated quadrupole moment Q of +903 mb (Stone, IAEA, INDC(NDS)-0833, 2021). A site's number counts its element's sites in the structure's order.", "The isomer shift is against EuF₃, from the density at the nucleus by a straight line that is fitted to the measured shifts of 26 sites. It spreads the shifts of Eu(II) about half as widely again as they are measured. For Eu(III) it has held only in oxides and a fluoride. Beside Cl and Br, r²SCAN left that ion partly divalent, and its shift 4 mm/s too low. We haven't compared this nucleus's calculated couplings with measured ones.", "Spin–orbit coupling is left out, which can move the gradients at and beside Eu and Bi. In our tests it moved some heavy elements' by next to nothing, and Bi's in Bi₂Se₃ by over half.", "The gradients are those of the magnetic state, whose order, uneven filling of the orbitals or slight distortion can give a site a gradient or an asymmetry that the structure's symmetry forbids.", "In a metal, Eu that is really trivalent or of intermediate valence can come out too nearly divalent, with a shift that is several mm/s too low.", "The remaining notes are on the crystal's structure and ground state.", "r²SCAN puts Eu's filled 4f levels too high, which narrows the gap of a compound of divalent Eu or closes it, and its volume can be 5% too small."], "caution": "The crystal's structure or ground state is in some doubt; see the notes after the results.", "structure": {"cell": {"a": 4.044, "c": 32.041}, "sites": [["Eu", "2a", 0, 0, 0], ["Eu", "4e", 0, 0, 0.4076], ["Bi", "4e", 0, 0, 0.1994], ["S", "4e", 0, 0, 0.1194], ["S", "4e", 0, 0, 0.3005], ["F", "8g", 0, 0.5, 0.0427]], "relaxed_in": "r²SCAN+rVV10", "starting_structure": "a calculated one from the Open Quantum Materials Database"}, "values": {"sites": {"Eu1": {"isomer_shift_mm_per_s": -10.1, "quadrupole_coupling_mm_per_s": 1.74, "Vzz_1e21_V_per_m2": 1.39, "asymmetry": 0, "Vzz_axis": "along c"}, "Eu2": {"isomer_shift_mm_per_s": -11.1, "quadrupole_coupling_mm_per_s": 12.99, "Vzz_1e21_V_per_m2": 10.3, "asymmetry": 0, "Vzz_axis": "along c"}}, "mean_isomer_shift_mm_per_s": -10.8}, "ground_state": {"method": "r²SCAN+rVV10", "program": "dft", "energy_above_hull_meV_per_atom": 16, "magnetic_order": "ferromagnetic", "kind_of_order_is_decided_in_this_method": false}, "notes_on_the_results": {"notes": ["No hyperfine field is given, since in our tests at Eu and Gd its contact part was 3 to 8 times the whole measured field.", "The remaining notes are on the crystal's structure and ground state.", "The magnetic order is undecided, since the lowest states are too close to rank with confidence.", "r²SCAN+rVV10 can choose the wrong magnetic order in a metal."]}, "run_times": {"this_property": ["r²SCAN+rVV10 single point with electric field gradients, 2 runs (13 atoms, spin-polarised): 56 s (324 k-points) and 87 s (784 k-points) on 16 vCPUs (AMD EPYC)."]}}